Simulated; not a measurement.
{"formula": "La2NiPtO6", "space_group": "C2/m", "property": "band gap and magnetic moments under pressure", "method": {"name": "r²SCAN+U (U = 2.4 eV on Ni), from cells of slightly less and more volume with the shape and atoms relaxed, at 0 K", "program": "dft", "known_error": "In our tests of r²SCAN on nine mostly stiff crystals without moments, the gap's dE/d ln V was on average 1.0 eV from the measured one and its dE/dP 7 meV per GPa, though a soft crystal's error per GPa can be many times that, and those tests say nothing of a magnet's slopes."}, "notes": ["The slopes leave out spin–orbit coupling, which can change them.", "The remaining notes are on the crystal's structure and ground state.", "In our tests on oxides of divalent Mn or Ni, the gap in r²SCAN with a U was mostly too narrow, by up to 1.8 eV.", "r²SCAN+U can choose the wrong magnetic order, or give one to a crystal that really has none."], "caution": "Some of these results are doubtful; see the notes after them.", "structure": {"cell": {"a": 9.738, "b": 5.524, "c": 5.674, "beta": 125.54}, "sites": [["La", "4i", 0.2502, 0, 0.7606], ["Ni", "2a", 0, 0, 0], ["Pt", "2d", 0, 0.5, 0.5], ["O", "4i", 0.2525, 0, 0.3444], ["O", "8j", 0.0545, 0.2513, 0.803]], "relaxed_in": "r²SCAN+U (U = 2.4 eV on Ni)", "starting_structure": "a calculated one from the Open Quantum Materials Database"}, "values": {"gap_slope_with_pressure_meV_per_GPa": 13.1, "gap_slope_with_log_volume_eV": -2.2, "least_direct_gap_slope_with_log_volume_eV": -3.46, "log_moment_slope_with_log_volume": 0.09, "hydrostatic_bulk_modulus_GPa": 168}, "ground_state": {"method": "r²SCAN+U", "program": "dft", "energy_above_hull_meV_per_atom": 12, "band_gap_eV": 2.2, "band_gap_with_spin_orbit_eV": 2.19, "magnetic_order": "antiferromagnetic"}, "notes_on_the_results": {"notes": ["With 2% less and more volume (steps of 0.02 in ln V), and the shape and atoms relaxed, in the same magnetic order, the pressure changes by +3.52 and −3.19 GPa, which is a bulk modulus of 168 GPa. Each 1% of volume changes a by 0.37%, b by 0.37% and c by 0.18%, and the angles too.", "The r²SCAN+U gap changes by +43 meV when squeezed and by −45 meV when stretched, so dE/d ln V is −2.20 eV and dE/dP is 13.1 meV per GPa.", "The least direct gap changes by +71 meV when squeezed and by −68 meV when stretched, so its dE/d ln V is −3.46 eV and its dE/dP is 20.6 meV per GPa.", "The integral of the spin density's size, which is 0.20 μB per atom, changes by −0.18% when squeezed and by +0.17% when stretched, so d ln m/d ln V is 0.09.", "In this method a strain lowers the structure's energy, so it is mechanically unstable, and these results are for it with its symmetry kept.", "The remaining notes are on the crystal's structure and ground state.", "The crystal lies 12 meV per atom above another structure of this formula, one built by analogy with a form of Pr₂NiPtO₆, in space group P2_1/c."]}, "run_times": {"this_property": ["r²SCAN+U relaxation in a fixed cell, 7 runs (20 atoms, 192 k-points, spin-polarised): from 43 s (2 steps) to 64 s (4 steps) on 16 vCPUs (AMD EPYC), summing to 6.5 min.", "r²SCAN+U single point with band energies, 3 runs (20 atoms, 192 k-points, spin-polarised): from 29 s (bands at 63 k-points) to 31 s (bands at 51 k-points) on 16 vCPUs (AMD EPYC), summing to 90 s.", "Together these used 2.1 vCPU-hours."]}}